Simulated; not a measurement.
{"formula": "LaMoO4", "space_group": "I4_1/a", "property": "refractive index and optical absorption", "method": {"name": "r²SCAN+U by independent particles, moved to HSE06's gap, without excitons, local fields, phonons or spin–orbit coupling", "program": "dft", "known_error": "We have no test on magnets, and in our tests on 54 other crystals with direct gaps over 1.2 eV, it missed the refractive index measured below the gap by 3% on average."}, "notes": ["Those differ slightly, which adds to the error of any difference between the runs, and can by itself fail a check.", "In a magnet one shift for all transitions is crude, and those within an ion's own shell, which colour many such crystals, are missing. r²SCAN+U misplaces the f levels of La, so the transitions from or to them are unreliable.", "The onsets share the error of HSE06's gap. In our one test on a magnet of a 4d or 5d metal HSE06's gap was about 2 eV wider than the measured one, and in 44 magnetic insulators of 3d metals it missed by 0.7 eV on average.", "The remaining notes are on the crystal's structure and ground state.", "The gap in r²SCAN+U may be too narrow, but a U on Mo or W can also open a gap in a crystal that is really a metal.", "r²SCAN+U can choose the wrong magnetic order, or give one to a crystal that really has none.", "A U can give moments to a compound with one d electron that really has none, as it does the metal SrVO₃, and VO₂, whose ions really pair."], "caution": "Some of these results are doubtful; see the notes after them.", "values": {"refractive_index_at_long_wavelengths": 2.19, "electronic_permittivity": 4.81, "refractive_index_at_589_nm": 2.24, "refractive_index_at_589_nm_by_polarisation": {"across c": 2.28, "along c": 2.14}, "birefringence_at_long_wavelengths": 0.039, "birefringence_at_589_nm": 0.145, "abbe_number": null, "onset_of_direct_absorption_at_1_per_μm_eV": 1.8, "onset_above_band_gap_eV": 0.14, "onset_of_direct_absorption_at_10_per_μm_eV": 4.48, "direct_absorption_at_589_nm_per_μm": 2.5, "efficiency_of_an_ideal_solar_cell_0.5_μm_thick_by_direct_absorption_percent": 18.2}, "structure": {"origin_choice": 2, "cell": {"a": 5.411, "c": 11.665}, "sites": [["La", "4a", 0, 0.25, 0.125], ["Mo", "4b", 0, 0.25, 0.625], ["O", "16f", 0.1552, 0.0019, 0.2963]], "relaxed_in": "r²SCAN+U (U = 2.7 eV on Mo)", "starting_structure": "a calculated one from the Alexandria database"}, "ground_state": {"method": "r²SCAN+U", "program": "dft", "energy_above_hull_meV_per_atom": 24, "magnetic_order": "ferromagnetic", "kind_of_order_is_decided_in_this_method": false}, "notes_on_the_results": {"notes": ["Every transition is moved up by 0.51 eV, which makes the least direct gap 1.78 eV, as in HSE06. The band gap in HSE06 is 1.65 eV, and without phonons nothing is absorbed between the two.", "The transition across r²SCAN+U's least direct gap, at Γ, is weak: its Kane energy 2|p|²/m is 0.17 eV, as a mean over polarisations (0.00 across c and 0.52 along c). The first transition at that point whose mean Kane energy is 1 eV or more lies 2.80 eV higher.", "Some polarisation reaches 1 per μm at 1.78 eV, and at 1.91 eV all of them do, a spread of 0.14 eV. By axis, it is first reached at 1.91 eV across c and 1.78 eV along c.", "Up to 9 eV, the mean ε₂, smoothed, has peaks of 0.72 at 2.0 eV, 0.73 at 3.5 eV and 6.7 at 8.2 eV.", "Light of 589 nm lies above the direct gap, so the index there is the real part of a complex one, which we haven't tested and which can change fast with the wavelength. The mean index doesn't rise from 656 nm to 486, where it is 2.37 and 2.22, so it has no Abbe number.", "Sunlight (AM1.5G) offers 23.9 mA/cm² above the band gap of 1.65 eV, of which a film 500 nm thick on a mirror, with no reflection at its front, absorbs 14.7 by direct transitions. With only the radiative loss of a perfect absorber with that gap, a film's efficiency would be 18.2%.", "HSE06 can hold up moments and open a false gap in a compound of a 4d or 5d metal that is really a metal, as many ruthenates and molybdates are.", "The remaining notes are on the crystal's structure and ground state.", "Another structure of this formula, one from Alexandria in space group C2/c, lies 14 meV per atom below the crystal.", "The magnetic order is undecided, since the lowest states are too close to rank with confidence.", "The gap depends on the order: in r²SCAN+U and on the same k-points, another state, with opposed spins and no net moment, has a gap that is 0.09 eV wider."]}, "run_times": {"this_property": ["HSE06 single point with band energies (12 atoms, 4×4×4 k-mesh, bands at 3 k-points, spin-polarised): 37 s on 16 vCPUs (AMD EPYC).", "PBEsol+U single point, 2 runs (12 atoms, 16 k-points, spin-polarised): 6 to 7 s each on 4 vCPUs.", "PBEsol+U search for the lowest filling of the orbitals (12 atoms, 16 k-points, spin-polarised, light settings): 31 s on 4 vCPUs (AMD EPYC).", "HSE06 single point with band energies (12 atoms, 4×4×4 k-mesh, bands at 3 k-points, spin-polarised): 1.8 min on 16 vCPUs (AMD EPYC).", "r²SCAN+U single point with independent-particle optics, 2 runs (12 atoms, 256 k-points, spin-polarised): 13 s (1 k-point for the optics, 51 empty bands) and 2.0 min (71 empty bands) on 16 vCPUs (AMD EPYC).", "Together these used 76 vCPU-minutes."]}}